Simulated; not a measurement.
{"formula": "Nb2GeC", "space_group": "P6_3/mmc", "property": "orbital make-up of the electronic states", "method": {"name": "r²SCAN, with Löwdin's projections of the states", "program": "our DFT code", "known_error": "In our tests on 61 crystals, our DFT code and VASP agreed within 0.05 eV on a centre and 1 point on a share nine times in ten, but another choice of orbitals often changes a share by 10 to 60% of itself, and typically moves a centre by 0.1 eV, or by 0.3 for an early metal's d and 0.7 for a metal's p."}, "notes": ["Our DFT code projects the states on free atoms' orbitals, made orthogonal by Löwdin's method, and our own script averages over energy, so counts and shares are approximate.", "A shell's centre is the mean energy of the middle 80% of its filled states, over all its element's atoms, and its marks are the means around their 10% and 90% points. Its count includes its share of the bonds, so a formally empty shell has one too.", "Energies are from the Fermi level, and states are counted down to −17 eV. A shell may have gaps between its marks, so its centre is a mean and needn't be a level. Weight in a distant band can pull a mark far out, and the centre too.", "Densities of states are of both spins, and are converged to about 5%, except beside narrow peaks and in dips. Those at the Fermi level are averaged over about 0.1 eV, so beside a steep edge they take in its tail.", "The rest of the states lies in shells that aren't named, such as most elements' outer s, or in no orbital, as between the atoms. Most metals' empty p shells aren't projected on, so their neighbours' counts and shares take in part of that weight."], "structure": {"cell": {"a": 3.265, "c": 12.437}, "sites": [["Nb", "4f", "1/3", "2/3", 0.5934], ["Ge", "2c", "1/3", "2/3", 0.25], ["C", "2a", 0, 0, 0]], "relaxed_in": "r²SCAN", "starting_structure": "a calculated one from the Materials Project"}, "values": {"filled_shells": {"Nb 4d": {"electrons_per_atom": 4.1, "centre_eV": -3.37, "lower_mark_eV": null, "upper_mark_eV": -0.7}, "Ge 4s": {"electrons_per_atom": 1.3, "centre_eV": -9.02, "lower_mark_eV": -10.5, "upper_mark_eV": -5.5}, "Ge 4p": {"electrons_per_atom": 2.8, "centre_eV": -3.2, "lower_mark_eV": -6.4, "upper_mark_eV": -1.0}, "C 2p": {"electrons_per_atom": 3.2, "centre_eV": -4.64, "lower_mark_eV": -5.9, "upper_mark_eV": -3.1}}, "states_at_the_fermi_level_per_eV_per_atom": 0.33, "mean_states_per_eV_per_atom_in_ranges_from_the_fermi_level": {"−1.5 to 0 eV": 0.4, "−0.3 to 0 eV": 0.31, "0 to 0.3 eV": 0.37, "0 to 1.5 eV": 0.44}, "shares_at_the_fermi_level_percent": {"Nb 4d": 71, "Ge 4p": 17, "C 2p": 7, "Ge 4s": 2, "the rest": 2}, "states_at_the_fermi_level_per_eV_per_atom_of_its_element": {"Nb 4d": 0.46, "Ge 4s": 0.029, "Ge 4p": 0.23, "C 2p": 0.09}}, "ground_state": {"method": "r²SCAN", "program": "our DFT code", "energy_above_hull_meV_per_atom": 0, "magnetic_order": "none"}, "notes_on_the_results": {"notes": ["Part of Nb 4d lies far down, among the s bands, which pull its lower mark down to −8.3 eV, so that isn't given as a value.", "Within 1.5 eV of the Fermi level the density of states, per eV and atom and averaged over about 0.1 eV, is highest (0.61) at −0.75 eV. Within 1.5 eV of the Fermi level it is lowest (0.27) at −1.35 eV."]}, "run_times": {"this_property": ["Our DFT code, r²SCAN single point with density of states (8 atoms, 507 k-points, 3,174-point k-mesh for the density of states): 33 s on 4 vCPUs (AMD EPYC)."]}}